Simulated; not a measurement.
{"formula": "YNi3Zn9", "space_group": "C2/m", "property": "orbital make-up of the electronic states", "method": {"name": "r²SCAN, with Löwdin's projections of the states", "program": "our DFT code", "known_error": "In our tests on 61 crystals, our DFT code and VASP agreed within 0.05 eV on a centre and 1 point on a share nine times in ten, but another choice of orbitals often changes a share by 10 to 60% of itself, and typically moves a centre by 0.1 eV, or by 0.3 for an early metal's d and 0.7 for a metal's p."}, "notes": ["Our DFT code projects the states on free atoms' orbitals, made orthogonal by Löwdin's method, and our own script averages over energy, so counts and shares are approximate.", "A shell's centre is the mean energy of the middle 80% of its filled states, over all its element's atoms, and its marks are the means around their 10% and 90% points. Its count includes its share of the bonds, so a formally empty shell has one too.", "In our tests against measurement (in arXiv:1505.05245 and arXiv:2007.11150), r²SCAN put the d states of Zn and Cd 1.6 to 3.2 eV too high.", "Energies are from the Fermi level, and states are counted down to −12 eV, or −17 for Y 4d and Zn 3d. A shell may have gaps between its marks, so its centre is a mean and needn't be a level. Weight in a distant band can pull a mark far out, and the centre too.", "Densities of states are of both spins, and are converged to about 5%, except beside narrow peaks and in dips. Those at the Fermi level are averaged over about 0.1 eV, so beside a steep edge they take in its tail.", "The d shell of Y is wide enough to take in part of the neighbours' states, so its weight in the filled states and at the Fermi level can be too high."], "caution": "Some of these results are doubtful; see the notes after them.", "structure": {"cell": {"a": 4.942, "b": 12.181, "c": 6.514, "beta": 111.42}, "sites": [["Y", "2a", 0, 0, 0], ["Ni", "2c", 0, 0, 0.5], ["Ni", "4e", 0.25, 0.25, 0], ["Zn", "2d", 0, 0.5, 0.5], ["Zn", "8j", 0.1108, 0.3869, 0.2179], ["Zn", "8j", 0.1537, 0.1765, 0.3397]], "relaxed_in": "r²SCAN", "starting_structure": "a calculated one from the Alexandria database"}, "values": {"filled_shells": {"Y 4d": {"electrons_per_atom": 2.8, "centre_eV": -2.46, "lower_mark_eV": -6.8, "upper_mark_eV": -0.2}, "Ni 3d": {"electrons_per_atom": 9.0, "centre_eV": -1.83, "lower_mark_eV": -3.2, "upper_mark_eV": -0.8}, "Zn 3d": {"electrons_per_atom": 10.0, "centre_eV": -7.53, "lower_mark_eV": -8.1, "upper_mark_eV": -7.0}}, "states_at_the_fermi_level_per_eV_per_atom": 0.43, "mean_states_per_eV_per_atom_in_ranges_from_the_fermi_level": {"−1.5 to 0 eV": 0.69, "−0.3 to 0 eV": 0.45, "0 to 0.3 eV": 0.4, "0 to 1.5 eV": 0.32}, "shares_at_the_fermi_level_percent": {"Ni 3d": 27, "Y 4d": 22, "Zn 3d": 2, "the rest": 49}, "states_at_the_fermi_level_per_eV_per_atom_of_its_element": {"Y 4d": 1.24, "Ni 3d": 0.5, "Zn 3d": 0.011}}, "ground_state": {"method": "r²SCAN", "program": "our DFT code", "energy_above_hull_meV_per_atom": 26, "magnetic_order": "none"}, "notes_on_the_results": {"notes": ["Within 1.5 eV of the Fermi level the density of states, per eV and atom and averaged over about 0.1 eV, is highest (1.37) at the lower end of that range. Within 1.5 eV of the Fermi level it is lowest (0.22) at +1.25 eV.", "The rest of the states lies in shells that aren't named, such as most elements' outer s, or in no orbital, as between the atoms. At the Fermi level it is so large that the named shells are a poor description. Most metals' empty p shells aren't projected on, so their neighbours' counts and shares take in part of that weight."]}, "run_times": {"this_property": ["Our DFT code, r²SCAN single point with density of states (13 atoms, 384 k-points, 2,475-point k-mesh for the density of states): 59 s on 16 vCPUs (AMD EPYC)."]}}